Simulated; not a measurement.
{"formula": "Cs2CdSn3Se8", "space_group": "P2_12_12_1", "property": "the band gap in LAK, TASK, mTASK or HLE17, semilocal stand-ins for a hybrid", "method": {"name": "a meta-GGA made for gaps, starting from the crystal as relaxed in r²SCAN+rVV10", "program": "VASP 6.6.1", "settings": {"functional": "mTASK"}, "run_in": "mTASK", "in_general": "Each meta-GGA is self-consistent on the ground state's structure and magnetic order, without spin–orbit coupling. Against measured gaps, our mean signed errors for s–p semiconductors and for insulators over 4.5 eV were: TASK +0.1 and −0.5 eV, mTASK +0.4 and +0.5, LAK −0.2 and −2.4, HLE17 −0.3 and −1.7, and r²SCAN −0.6 and −2.5. All were low for oxides with empty d shells, and TASK averaged −0.7 in oxides and fluorides. VASP gives the levels, and our own scripts find the band edges. Any check in GPAW calls Libxc through a wrapper of our own for LAK and HLE17, and makes some of its PAW files afresh."}, "structure": {"cell": {"a": 7.962, "b": 12.67, "c": 18.559}, "sites": [["Cs", "4a", 0.2442, 0.1844, 0.1565], ["Cs", "4a", 0.249, 0.8787, 0.0499], ["Cd", "4a", 0.0169, 0.9978, 0.3461], ["Sn", "4a", 0.0077, 0.479, 0.6535], ["Sn", "4a", 0.2341, 0.4258, 0.9847], ["Sn", "4a", 0.2393, 0.4433, 0.3231], ["Se", "4a", 0.0088, 0.1163, 0.9499], ["Se", "4a", 0.0151, 0.107, 0.7376], ["Se", "4a", 0.0253, 0.8751, 0.2298], ["Se", "4a", 0.0337, 0.8682, 0.4587], ["Se", "4a", 0.2358, 0.6323, 0.1588], ["Se", "4a", 0.2352, 0.6239, 0.9542], ["Se", "4a", 0.2411, 0.8596, 0.8506], ["Se", "4a", 0.2411, 0.6418, 0.3546]], "relaxed_in": "r²SCAN+rVV10", "starting_structure": "a measured one from the Crystallography Open Database"}, "values": {"band_gap_in_mTASK_in_eV": 2.33, "excess_of_the_least_direct_gap_over_the_band_gap_in_mTASK_in_eV": 0}, "notes_on_the_results": {"notes": ["Band gap in mTASK, by VASP, on the structure that r²SCAN+rVV10 gave: 2.33 eV, direct, at Γ.", "Band gap in r²SCAN+rVV10 itself, by our DFT code in the ground state: 1.53 eV, direct, at Γ."]}, "run_times": {"this_calculation": ["VASP, mTASK ground state and band-edge search (56 atoms, 6 k-points): 75 min on 60 vCPUs (Intel Xeon)."]}}